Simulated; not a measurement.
{"formula": "BeO", "space_group": "P6_3mc", "property": "shifts of the vibrations at Γ with pressure", "method": {"name": "harmonic modes at Γ, from force constants by perturbation theory in r²SCAN, in cells with 2% less and more volume, with the shape and atoms relaxed", "program": "The DFT code, with our own scripts for the modes and their slopes", "known_error": "In our tests on 14 insulators without moments, half of 62 measured slopes, all under 10 cm⁻¹ per GPa, were met within 0.4, and nine in ten within 1.1."}, "notes": ["A Grüneisen parameter is −d ln ν/d ln V, and a slope is that times the frequency over the bulk modulus, both at zero pressure and 0 K.", "Polar modes are taken at their transverse frequencies.", "In our tests, two codes' Grüneisen parameters differed by up to 0.15 for lines above 170 cm⁻¹, and mostly by up to 0.4 for those from 90 to 150, and none under 90 was compared.", "The remaining notes are on the crystal's structure and ground state.", "The gap in r²SCAN is typically 20 to 30% too narrow, by our tests."], "values": {"highest_mode_slope_cm-1_per_GPa": 3.1, "highest_mode_gruneisen_parameter": 0.77, "least_gruneisen_parameter_of_modes_from_50_cm-1": 0.13, "modes": [{"frequency_cm-1": 340, "symmetry": "E2", "allowed_in": "Raman", "gruneisen_parameter": 0.13, "slope_cm-1_per_GPa": 0.2, "kinetic_energy_and_motion": "O 67%, Be 33%"}, {"frequency_cm-1": 695, "symmetry": "A1", "allowed_in": "Raman and infrared", "gruneisen_parameter": 1.71, "slope_cm-1_per_GPa": 5.3, "kinetic_energy_and_motion": "Be 64%, O 36%; stretches Be–O"}, {"frequency_cm-1": 695, "symmetry": "E2", "allowed_in": "Raman", "gruneisen_parameter": 1.85, "slope_cm-1_per_GPa": 5.7, "kinetic_energy_and_motion": "Be 67%, O 33%; stretches Be–O"}, {"frequency_cm-1": 723, "symmetry": "B1", "allowed_in": "neither Raman nor infrared", "gruneisen_parameter": 1.32, "slope_cm-1_per_GPa": 4.2, "kinetic_energy_and_motion": "O 93%"}, {"frequency_cm-1": 736, "symmetry": "E1", "allowed_in": "Raman and infrared", "gruneisen_parameter": 1.59, "slope_cm-1_per_GPa": 5.2, "kinetic_energy_and_motion": "Be 64%, O 36%; stretches Be–O"}, {"frequency_cm-1": 897, "symmetry": "B1", "allowed_in": "neither Raman nor infrared", "gruneisen_parameter": 0.77, "slope_cm-1_per_GPa": 3.1, "kinetic_energy_and_motion": "Be 93%"}], "bulk_modulus_GPa": 226, "percent_change_of_axes_for_1_percent_of_volume": {"a": 0.34, "c": 0.33}}, "measured": ["Measured: bulk modulus 220.1 GPa (wurtzite).", "Measured: bulk modulus 224 GPa (wurtzite).", "Measured: bulk modulus 222.83 GPa (wurtzite, 298 K, isothermal, Hill average of single-crystal elastic constants, ultrasonic pulse)."], "structure": {"cell": {"a": 2.69, "c": 4.37}, "sites": [["Be", "2b", "1/3", "2/3", 0], ["O", "2b", "1/3", "2/3", 0.3777]], "relaxed_in": "r²SCAN", "starting_structure": "a measured one from the Crystallography Open Database"}, "ground_state": {"method": "r²SCAN", "program": "dft", "energy_above_hull_meV_per_atom": 0, "magnetic_order": "none"}, "notes_on_the_results": {"notes": ["A separate calculation of its harmonic spectrum, by frozen waves, found no imaginary mode at its own wavevectors."]}, "run_times": {"this_property": ["r²SCAN relaxation in a fixed cell, 5 runs (4 atoms, 1,764 k-points): from 3 s to 6 s (both of those: 1 step) on 4 vCPUs, summing to 22 s.", "r²SCAN DFPT Γ-point phonons with their ground state, 3 runs (4 atoms, 486 k-points): 6 to 10 s each on 4 vCPUs (Intel Xeon), summing to 24 s.", "Together these used 3.1 vCPU-minutes."]}}